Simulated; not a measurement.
{"formula": "Ba3Ni2Al2", "space_group": "Pbcm", "property": "relaxed structure and formation energy", "method": {"name": "r²SCAN", "program": "dft", "known_error": "On alloys and other crystals with few anions or none in our tests, it missed measured formation enthalpies by 0.05 eV per atom and volumes by 1.5% on average. Its competing phases and elements may have used any of our builds. Put on one zero, their energies agreed within 0.13 meV per atom in nine of ten, but about one magnetic run in fifty ended in another state."}, "notes": ["The hull is built from a list of measured and predicted phases of these elements, in the same method. Most of those were relaxed by a learned potential and then loosely by DFT, which in a few left the potential's cell as it was.", "In our tests the cohesive energies of 22 transition metals missed by 0.4 eV per atom on average, and a compound carries its elements' errors in proportion.", "The states at the Fermi level are averaged over about 0.1 eV.", "A label such as Ba1 counts that element's sites, in the structure's order.", "The formation energy is relative to bcc Ba, ferromagnetic fcc Ni and fcc Al.", "Our list of phases has no other structure of this formula, so none was compared."], "caution": "Some of these results are doubtful; see the notes after them.", "structure": {"cell": {"a": 6.484, "b": 8.856, "c": 13.347}, "sites": [["Ba", "4d", 0.1978, 0.2252, 0.25], ["Ba", "8e", 0.342, 0.6026, 0.5933], ["Ni", "8e", 0.0976, 0.5275, 0.0822], ["Al", "4c", 0.1032, 0.25, 0], ["Al", "4d", 0.2586, 0.5781, 0.25]], "relaxed_in": "r²SCAN", "before_relaxation": {"source": "a guess, made by putting other elements into a known structure and scaling its cell", "space_group": "Pbcm", "cell": {"a": 6.206, "b": 8.45, "c": 14.814}, "sites": [["Ba", "4d", 0.1359, 0.244, 0.25], ["Ba", "8e", 0.3592, 0.6061, 0.5991], ["Ni", "8e", 0.1327, 0.5322, 0.0917], ["Al", "4c", 0.1277, 0.25, 0], ["Al", "4d", 0.3502, 0.5938, 0.25]]}}, "values": {"formation_energy_eV_per_atom": -0.086, "energy_above_hull_meV_per_atom": 300, "cohesive_energy_eV_per_atom": 3.32, "band_gap_eV": 0.0, "states_at_fermi_level_per_eV_per_atom": 0.72, "unenhanced_sommerfeld_coefficient_mJ_per_K2_per_mol_of_atoms": 1.71, "density_g_per_cm3": 5.06, "volume_Å3_per_atom": 27.37, "magnetic_order": "none", "dimensions_of_bonding": 3, "is_polar": false, "nearest_neighbours_Å": {"Ni–Al": 2.51, "Ba–Ni": 2.91, "Ba–Al": 3.15}, "neighbours": {"Ba1": "5 Al at 3.15 to 3.76 Å, 4 Ni (2 at 3.43 and 2 at 3.55 Å) and 4 Ba (2 at 3.70 and 2 at 3.95 Å)", "Ba2": "4 Ni (2 at 2.91 to 3.08 and 2 at 3.64 to 3.81 Å), 4 Al at 3.40 to 3.70 Å and 4 Ba (1 at 3.61, 2 at 3.70 and 1 at 3.95 Å)", "Ni": "3 Al (1 at 2.51, 1 at 2.60 and 1 at 2.69 Å), 1 Ni at 2.58 Å and 5 Ba at 2.91 to 3.64 Å", "Al1": "4 Ni (2 at 2.60 and 2 at 2.69 Å) and 6 Ba (4 at 3.40 and 2 at 3.70 Å)", "Al2": "2 Ni at 2.51 Å (126° apart) and 7 Ba at 3.15 to 3.76 Å"}, "lowest_mixture_of_other_formulas": [{"formula": "NiAl", "space_group": "Pm-3m", "share_of_atoms": 0.571, "formation_energy_eV_per_atom": -0.676, "structure_is_from": "the Materials Project"}, {"formula": "Ba", "share_of_atoms": 0.429}], "energy_above_that_mixture_meV_per_atom": 300}, "notes_on_the_results": {"notes": ["DFT reaches this structure both by itself and after a learned potential has taken the relaxation's first steps. No distortion of lower symmetry was looked for, except any that an order of spins or orbitals brings, so the crystal may be unstable against one.", "The crystal's relaxation moved far from the starting structure.", "Weak moments appear on a coarse mesh of k-points, but not on the finest."]}, "run_times": {"relaxation_and_ground_state": ["The learned potential PET-OMat, first guess at the structure, which DFT may not use (28 atoms): 9 s on 4 vCPUs (Intel Xeon).", "r²SCAN single point, 2 runs (28 atoms, 12 k-points, spin-polarised): 90 s each on 4 vCPUs (Intel Xeon).", "r²SCAN single point, 10 runs: from 12 s (28 atoms, 48 k-points, light settings) to 6.8 min (28 atoms, 120 k-points, spin-polarised) on 16 vCPUs (Intel Xeon), summing to 14 min.", "r²SCAN relaxation, 5 runs (28 atoms, spin-polarised): from 47 s (24 k-points, 2 steps) to 3.1 min (48 k-points, 6 steps) on 16 vCPUs (Intel Xeon), summing to 9.9 min.", "r²SCAN single point with band energies (28 atoms, 72 k-points, bands at 84 k-points): 94 s on 16 vCPUs (Intel Xeon).", "Together these used 7.0 vCPU-hours."]}}